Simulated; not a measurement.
{"material": "amorphous Si₇₉Al₂₁ oxynitride with 13% N", "family": "silicate glasses and oxynitrides", "design": {"base": "Si", "second": "Al", "second_percent": 21, "third": null, "third_percent": 0, "fourth": null, "fourth_percent": 0, "nitrogen": 13}, "nominal_atomic_percent": {"Al": 7.56, "N": 8.32, "O": 55.7, "Si": 28.42}, "method": "One cell of this glass, which learned potentials quenched from the melt and DFT then relaxed. One cell's values scatter about the glass's. Springs kept the hot anions from pairing. So fast a quench leaves more disorder than a real glass has, and the composition may really crystallise or unmix. VASP then calculated the cells in r²SCAN+rVV10 at one k-point, without spin. A cell counts as relaxed if no force is over 0.15 eV/Å. A learned potential proposes how the ions follow a strain or a field, and directions in which it slides are pinned. That can leave one cell's modulus a fifth too high. The moduli are Voigt's averages, an upper bound. Neighbours are counted within 1.32 times the cation's usual distance to its three nearest anions, and their means are over the cations. The mean bond length averages each kind of bond's median. The formation energy is from the elements' crystals and molecules, whose runs had their own cutoff and k-meshes, with no correction. The electrons' responses are plain r²SCAN's. The spectrum is of independent electrons on a finer mesh, with the empty bands raised by HSE06's shift. Tauc's line is fitted where α is 30,000 to 200,000 per cm, and no gap is given where it ends well below the cells' lowest transitions. The index is at 633 nm, from ε∞ in a finite field, with that spectrum's dispersion.", "check_against_measurements": {"summary": "Against measurements on dense films and bulk glasses of oxides and oxynitrides, this method's mean error, and its root-mean-square error in a change, were: density 1% low and 5% (45 cases); Young's modulus 18% low and 21% (29 cases); index 1% high and 3% (34 cases); dielectric constant κ 3% low and 37% (76 cases); Tauc gap 13% low and 23% (31 cases, and 1 with no value). Over amorphous materials of all sorts, they were 1% high and 2% for 50 bond lengths, and 1% high and 13% for 53 coordination numbers. No formation energy or thermal conductivity was compared.", "properties": {"density": {"bar": "met", "least_change_taken_as_resolved": "12%"}, "Young's modulus": {"bar": "missed, with an error in a change of 21% (23% among films), against a bar of 11% and 64% for predicting no change", "least_change_taken_as_resolved": "26%"}, "refractive index": {"bar": "missed, with an error in a change of 4.1% among films, against a bar of 3.5% and 19% for predicting no change", "least_change_taken_as_resolved": "7%"}, "dielectric constant κ": {"bar": "missed, with an error in a change of 37% (45% among films), against a bar of 15% and 90% for predicting no change", "least_change_taken_as_resolved": "45%"}, "Tauc gap": {"bar": "missed, with an error in a change of 23%, against a bar of 9% and 39% for predicting no change", "least_change_taken_as_resolved": "26%"}, "mean bond length": {"bar": "missed, with an error in a change of 2.7% among films, against a bar of 2% and 22% for predicting no change", "least_change_taken_as_resolved": "4%"}, "mean coordination number": {"bar": "missed, with an error in a change of 13% (15% among films), against a bar of 10% and 69% for predicting no change", "least_change_taken_as_resolved": "17%"}}}, "atoms_in_the_cell": {"Al": 8, "N": 8, "O": 56, "Si": 28}, "density_g_per_cm3": 2.361, "youngs_modulus_gpa": 91.878, "mean_coordination": 4.0, "mean_bond_length_angstrom": 1.671, "formation_energy_ev_per_atom": -2.702, "bulk_modulus_gpa": 60.624, "shear_modulus_gpa": 36.827, "failures": [], "structure_from_the_learned_potential": {"cubic_cell_side_angstrom": 11.251, "positions_angstrom": {"Al": [[6.738, 0.099, 4.085], [1.232, 8.194, 3.429], [5.464, 4.441, 7.599], [6.513, 7.453, 9.035], [0.812, 7.767, 0.269], [7.814, 8.966, 6.171], [5.185, 10.861, 6.261], [2.308, 0.309, 10.841]], "N": [[4.965, 8.296, 9.768], [7.921, 8.309, 1.363], [8.211, 8.597, 4.35], [3.776, 5.929, 2.018], [7.752, 6.483, 10.163], [7.571, 8.496, 7.938], [8.501, 9.962, 10.441], [6.957, 1.168, 9.758]], "O": [[5.31, 2.514, 0.156], [10.936, 8.648, 3.911], [10.497, 2.141, 8.715], [5.422, 3.357, 8.892], [1.072, 6.485, 3.415], [0.743, 11.143, 2.914], [3.855, 4.683, 4.507], [6.556, 10.148, 2.902], [3.697, 10.095, 6.469], [1.538, 4.022, 5.535], [3.739, 2.53, 6.121], [3.669, 7.535, 5.993], [7.959, 0.77, 0.957], [1.236, 2.111, 7.083], [5.861, 1.037, 7.265], [1.932, 4.169, 2.706], [10.309, 3.442, 6.424], [7.424, 3.79, 10.382], [8.158, 2.289, 7.507], [5.959, 6.478, 0.776], [3.571, 10.425, 10.557], [1.348, 5.994, 0.834], [3.021, 3.898, 0.249], [4.357, 8.542, 1.122], [0.084, 11.158, 7.502], [3.61, 6.112, 10.508], [5.901, 7.61, 3.097], [10.049, 1.529, 2.452], [1.676, 1.055, 9.399], [4.272, 3.173, 2.407], [0.218, 1.849, 4.643], [5.324, 0.959, 4.924], [0.858, 10.841, 0.205], [8.338, 5.78, 1.616], [6.71, 10.297, 5.673], [8.31, 10.965, 7.945], [9.812, 9.299, 6.18], [5.535, 6.261, 7.794], [8.417, 3.26, 1.716], [9.078, 4.529, 8.487], [2.982, 1.367, 0.802], [9.72, 4.667, 11.023], [10.253, 9.095, 8.571], [1.249, 8.925, 6.76], [10.012, 10.041, 1.561], [10.36, 7.975, 0.029], [3.716, 4.932, 7.0], [6.036, 10.396, 0.114], [10.658, 4.67, 2.228], [2.038, 8.144, 10.4], [9.769, 11.007, 4.337], [6.074, 3.557, 6.209], [7.612, 1.45, 3.504], [2.959, 7.101, 8.312], [2.424, 8.99, 4.367], [1.143, 8.78, 1.734]], "Si": [[0.38, 10.284, 1.583], [9.234, 9.051, 0.517], [9.709, 9.372, 4.494], [8.463, 1.718, 2.168], [4.964, 7.193, 1.823], [2.971, 5.467, 0.542], [0.584, 1.248, 8.293], [7.396, 1.021, 8.147], [5.326, 2.161, 6.045], [7.19, 8.66, 2.941], [8.499, 4.942, 9.966], [6.251, 2.726, 10.137], [3.968, 6.583, 7.225], [3.119, 3.984, 5.752], [3.402, 7.562, 9.803], [3.525, 4.506, 2.942], [0.462, 2.833, 5.883], [2.706, 8.928, 5.924], [11.083, 9.592, 7.265], [4.752, 9.483, 11.03], [7.534, 6.779, 0.625], [9.538, 3.112, 7.823], [9.306, 4.539, 1.345], [7.362, 11.201, 10.958], [3.875, 2.647, 0.894], [10.83, 0.772, 3.623], [0.849, 5.326, 2.384], [8.666, 9.535, 8.785]]}}, "structure_relaxed_by_dft": {"cubic_cell_side_angstrom": 11.223, "positions_angstrom": {"Al": [[6.712, 0.091, 4.074], [1.245, 8.175, 3.417], [5.471, 4.444, 7.572], [6.494, 7.442, 9.014], [0.796, 7.724, 0.266], [7.811, 8.957, 6.159], [5.17, 10.847, 6.241], [2.283, 0.308, 10.821]], "N": [[4.942, 8.279, 9.743], [7.884, 8.288, 1.357], [8.195, 8.584, 4.336], [3.757, 5.908, 2.011], [7.737, 6.479, 10.137], [7.559, 8.464, 7.914], [8.487, 9.946, 10.415], [6.95, 1.17, 9.728]], "O": [[5.295, 2.486, 0.154], [10.927, 8.618, 3.915], [10.465, 2.145, 8.692], [5.416, 3.351, 8.857], [1.098, 6.467, 3.417], [0.761, 11.109, 2.897], [3.858, 4.669, 4.498], [6.515, 10.116, 2.892], [3.691, 10.073, 6.473], [1.531, 4.039, 5.525], [3.731, 2.526, 6.116], [3.668, 7.521, 5.956], [7.935, 0.766, 0.966], [1.235, 2.117, 7.063], [5.854, 1.039, 7.239], [1.927, 4.141, 2.705], [10.274, 3.442, 6.39], [7.405, 3.788, 10.371], [8.135, 2.287, 7.47], [5.932, 6.449, 0.772], [3.538, 10.388, 10.554], [1.334, 5.964, 0.832], [3.015, 3.872, 0.252], [4.345, 8.518, 1.131], [0.084, 11.136, 7.481], [3.588, 6.089, 10.466], [5.888, 7.57, 3.101], [10.037, 1.521, 2.432], [1.675, 1.067, 9.382], [4.271, 3.149, 2.41], [0.247, 1.858, 4.614], [5.311, 0.962, 4.901], [0.822, 10.813, 0.188], [8.306, 5.768, 1.619], [6.69, 10.269, 5.658], [8.291, 10.932, 7.915], [9.781, 9.279, 6.169], [5.53, 6.263, 7.77], [8.388, 3.251, 1.726], [9.049, 4.524, 8.464], [2.958, 1.347, 0.824], [9.7, 4.657, 11.005], [10.236, 9.065, 8.558], [1.244, 8.899, 6.732], [9.977, 10.002, 1.579], [10.318, 7.938, 0.038], [3.718, 4.927, 6.982], [6.016, 10.374, 0.107], [10.621, 4.666, 2.25], [2.013, 8.114, 10.369], [9.778, 10.984, 4.335], [6.072, 3.566, 6.176], [7.61, 1.435, 3.517], [2.938, 7.088, 8.273], [2.431, 8.992, 4.342], [1.133, 8.743, 1.72]], "Si": [[0.375, 10.247, 1.574], [9.198, 9.024, 0.52], [9.695, 9.348, 4.479], [8.446, 1.71, 2.173], [4.945, 7.165, 1.827], [2.959, 5.443, 0.531], [0.584, 1.255, 8.274], [7.381, 1.02, 8.116], [5.321, 2.171, 6.019], [7.164, 8.636, 2.936], [8.479, 4.938, 9.944], [6.235, 2.72, 10.11], [3.962, 6.576, 7.196], [3.112, 3.981, 5.743], [3.38, 7.545, 9.766], [3.523, 4.484, 2.937], [0.464, 2.841, 5.862], [2.702, 8.916, 5.903], [11.057, 9.569, 7.249], [4.732, 9.456, 11.011], [7.504, 6.761, 0.621], [9.51, 3.112, 7.791], [9.278, 4.528, 1.355], [7.343, 11.181, 10.93], [3.865, 2.621, 0.901], [10.828, 0.776, 3.607], [0.849, 5.303, 2.393], [8.645, 9.505, 8.762]]}}, "run_times": ["melt and quench on the learned potential PET-MAD-S 1.6 (with VASP's single points, to correct its pressure), 6 runs (100 to 103 atoms): 3,552 to 3,865 s each on 4 vCPUs (Intel Xeon).", "r²SCAN+rVV10 relaxation in VASP, 6 runs (100 to 103 atoms): 175 to 692 s each on 16 vCPUs (AMD EPYC, Intel Xeon).", "r²SCAN response to a field in VASP, 4 runs (100 atoms): 457 to 1,294 s each on 16 vCPUs (AMD EPYC, Intel Xeon).", "r²SCAN+rVV10 force constants in VASP, 4 runs (100 atoms): 370 to 592 s each on 16 vCPUs (AMD EPYC, Intel Xeon).", "r²SCAN+rVV10 elastic constants in VASP, 6 runs (100 to 103 atoms): 572 to 1,142 s each on 16 vCPUs (AMD EPYC, Intel Xeon).", "HSE06 levels in VASP, 4 runs (100 atoms): 96 to 172 s each on 16 vCPUs (AMD EPYC, Intel Xeon).", "r²SCAN optical spectrum in VASP, 4 runs (100 atoms): 391 to 575 s each on 16 vCPUs (AMD EPYC, Intel Xeon)."]}